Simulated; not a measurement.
{"material": "amorphous Si₅Se₉₅", "family": "infrared chalcogenide glasses", "design": {"base": "Se", "second": "Si", "second_percent": 5, "third": null, "third_percent": 0, "fourth": null, "fourth_percent": 0}, "nominal_atomic_percent": {"Se": 95.0, "Si": 5.0}, "method": "One cell of this glass, which learned potentials quenched from the melt and DFT then relaxed. One cell's values scatter about the glass's. The melts were cooled under a load, which was chosen to bring six trial glasses near their measured densities. So fast a quench leaves more disorder than a real glass has, and the composition may really crystallise or unmix. VASP then calculated the cells in r²SCAN+rVV10 at one k-point, without spin. A cell counts as relaxed if no force is over 0.15 eV/Å. A learned potential proposes how the ions follow a strain or a field, and directions in which it slides are pinned. That can leave one cell's modulus a fifth too high. The moduli are Voigt's averages, an upper bound. Neighbours are counted within 0.4 Å of the sum of their covalent radii but not across four-membered rings, and their means are over the atoms. The mean bond length averages each kind of bond's median. The formation energy is from the elements' crystals and molecules, whose runs had their own cutoff and k-meshes, with no correction. The electrons' responses are plain r²SCAN's. The spectrum is of independent electrons on a finer mesh, with the empty bands raised by HSE06's shift. Tauc's line is fitted where α is 100,000 to 400,000 per cm. The index is at 1550 nm, from that spectrum alone. The index leaves out the defects' absorption, below the Tauc gap or under 0.25 eV in r²SCAN. A nearly gapless cell's index can be a fifth from the others'.", "check_against_measurements": {"summary": "Against measurements on chalcogenide films and glasses, this method's mean error, and its root-mean-square error in a change, were: density 3% low and 4% (32 cases, and 1 with no value); Young's modulus 14% low and 20% (32 cases); index 7% high and 11% (18 cases); dielectric constant κ 4% high and 24% (8 cases, and 2 with no value); Tauc gap 22% low and 29% (27 cases). Over amorphous materials of all sorts, they were 1% high and 2% for 50 bond lengths, and 1% high and 13% for 53 coordination numbers. Between like materials the Tauc gap did no better than predicting no change. There were too few cases to judge dielectric constant κ. No formation energy or thermal conductivity was compared.", "properties": {"density": {"bar": "met", "least_change_taken_as_resolved": "10%"}, "Young's modulus": {"bar": "missed, with an error in a change of 20%, against a bar of 13% and 44% for predicting no change", "least_change_taken_as_resolved": "22%"}, "refractive index": {"bar": "missed, with an error in a change of 11%, against a bar of 3.5% and 22% for predicting no change", "least_change_taken_as_resolved": "13%"}, "mean bond length": {"bar": "missed, with an error in a change of 2.7% among films, against a bar of 2% and 22% for predicting no change", "least_change_taken_as_resolved": "4%"}, "mean coordination number": {"bar": "missed, with an error in a change of 13% (15% among films), against a bar of 10% and 69% for predicting no change", "least_change_taken_as_resolved": "17%"}}, "failed": {"Tauc gap, between like materials": "an error in a change of 29%, against a bar of 9% and 24% for predicting no change"}}, "atoms_in_the_cell": {"Se": 95, "Si": 5}, "density_g_per_cm3": 4.173, "youngs_modulus_gpa": 13.313, "mean_coordination": 2.1, "mean_bond_length_angstrom": 2.35, "formation_energy_ev_per_atom": 0.016, "bulk_modulus_gpa": 11.512, "shear_modulus_gpa": 5.092, "failures": [], "structure_from_the_learned_potential": {"cubic_cell_side_angstrom": 14.618, "positions_angstrom": {"Se": [[0.171, 6.591, 0.326], [11.685, 12.6, 0.759], [9.29, 4.579, 4.268], [3.496, 10.579, 5.761], [12.504, 5.891, 5.282], [14.465, 13.285, 9.493], [10.736, 7.832, 7.609], [4.077, 5.711, 8.563], [0.021, 2.911, 5.521], [4.325, 2.462, 0.535], [3.416, 4.54, 12.114], [7.837, 6.114, 13.085], [6.439, 11.654, 10.841], [4.54, 2.589, 12.79], [11.506, 1.599, 14.608], [5.796, 2.352, 9.366], [13.22, 6.569, 13.275], [0.762, 13.822, 3.03], [4.826, 5.946, 1.104], [5.658, 5.89, 4.908], [11.25, 2.527, 6.774], [7.483, 2.734, 10.959], [1.876, 14.507, 12.346], [6.011, 13.603, 12.093], [12.402, 1.535, 10.91], [6.72, 14.358, 2.26], [11.155, 3.37, 10.019], [9.005, 9.508, 0.367], [4.97, 0.888, 4.996], [5.411, 13.356, 7.822], [5.845, 4.277, 7.994], [7.763, 10.315, 7.43], [11.241, 5.561, 14.253], [6.926, 2.08, 5.114], [1.126, 4.07, 11.784], [1.89, 9.818, 13.222], [12.932, 2.478, 12.983], [0.062, 10.046, 7.722], [11.162, 4.097, 2.882], [12.658, 12.943, 6.361], [5.977, 3.808, 1.439], [14.565, 10.124, 1.282], [1.347, 11.911, 8.318], [14.186, 8.989, 9.752], [9.735, 5.681, 7.896], [8.36, 13.886, 0.655], [4.41, 12.962, 13.65], [8.088, 0.874, 13.547], [6.369, 7.907, 3.914], [2.856, 9.359, 11.143], [3.386, 2.572, 4.171], [12.409, 14.357, 4.505], [11.362, 9.052, 0.773], [0.629, 10.45, 3.629], [8.45, 10.581, 2.386], [9.694, 7.444, 12.41], [11.058, 11.555, 10.083], [0.198, 12.856, 11.75], [6.376, 8.215, 10.913], [12.928, 7.094, 7.313], [8.611, 8.737, 10.591], [1.241, 4.477, 0.403], [1.44, 7.685, 10.307], [9.399, 2.633, 14.433], [2.509, 5.473, 6.808], [9.45, 8.963, 3.779], [9.18, 2.457, 9.235], [10.633, 1.22, 4.864], [1.329, 0.731, 14.438], [3.421, 8.744, 0.043], [0.559, 8.238, 4.248], [2.681, 1.467, 7.788], [9.987, 11.238, 12.129], [5.77, 11.664, 0.58], [0.607, 1.859, 8.907], [1.746, 14.008, 5.168], [10.954, 13.152, 13.26], [7.843, 1.751, 2.923], [2.669, 7.346, 3.549], [11.291, 11.007, 6.225], [11.294, 6.29, 1.843], [5.376, 11.383, 4.586], [6.803, 5.85, 11.012], [11.576, 9.667, 3.061], [0.605, 4.121, 9.497], [14.018, 12.22, 0.501], [4.21, 8.697, 6.954], [0.883, 4.25, 3.803], [14.556, 3.209, 1.854], [2.524, 14.021, 1.433], [4.665, 11.719, 9.341], [6.641, 7.242, 1.604], [4.013, 10.452, 1.52], [9.824, 13.213, 8.908], [8.317, 13.243, 5.552]], "Si": [[3.707, 6.94, 5.535], [6.596, 12.021, 6.397], [9.37, 11.914, 7.091], [10.72, 4.665, 6.06], [1.927, 1.628, 5.625]]}}, "structure_relaxed_by_dft": {"cubic_cell_side_angstrom": 14.488, "positions_angstrom": {"Se": [[0.278, 6.64, 0.122], [11.634, 12.434, 0.802], [9.31, 4.463, 4.197], [3.447, 10.486, 5.487], [12.415, 5.831, 5.383], [0.11, 13.241, 9.364], [10.324, 7.758, 7.409], [3.903, 5.665, 8.433], [14.433, 2.785, 5.385], [4.179, 2.434, 0.37], [3.29, 4.614, 11.953], [8.277, 5.668, 12.856], [6.593, 11.768, 10.821], [4.347, 2.572, 12.493], [11.634, 1.485, 0.117], [5.626, 2.315, 9.186], [13.084, 6.555, 13.025], [0.818, 13.535, 3.038], [4.952, 5.911, 0.898], [5.662, 5.814, 4.854], [11.147, 2.408, 6.818], [7.222, 2.767, 10.83], [1.822, 14.41, 12.265], [6.004, 13.68, 12.068], [12.12, 1.409, 10.846], [6.577, 14.369, 2.39], [10.941, 3.331, 10.02], [8.957, 9.522, 0.318], [4.977, 0.914, 5.014], [4.976, 13.087, 7.831], [5.702, 4.283, 7.858], [7.655, 10.359, 7.494], [11.297, 5.395, 14.135], [6.863, 2.228, 5.218], [1.002, 4.167, 11.56], [2.462, 9.905, 12.387], [12.92, 2.334, 12.83], [14.377, 9.959, 7.779], [11.285, 4.057, 2.913], [12.651, 12.693, 6.31], [5.905, 3.704, 1.241], [0.166, 10.051, 1.071], [1.466, 11.621, 8.369], [13.614, 9.184, 9.84], [9.498, 5.549, 7.841], [8.237, 13.775, 0.826], [4.428, 12.93, 13.606], [8.141, 1.0, 13.664], [6.38, 7.8, 3.761], [2.63, 8.472, 10.591], [3.37, 2.549, 4.089], [12.415, 14.15, 4.496], [11.297, 8.965, 0.783], [0.527, 10.262, 3.468], [8.348, 10.463, 2.374], [9.765, 7.46, 12.042], [11.205, 11.598, 10.032], [0.08, 12.813, 11.657], [6.367, 8.473, 11.789], [12.573, 7.138, 7.368], [8.38, 8.476, 10.479], [1.238, 4.484, 0.314], [0.535, 7.385, 10.431], [9.55, 2.58, 0.217], [2.387, 5.462, 6.625], [9.342, 8.801, 3.731], [8.981, 2.445, 9.173], [10.628, 1.127, 4.854], [1.35, 0.717, 14.373], [3.71, 8.57, 13.988], [0.496, 7.993, 3.951], [2.634, 1.544, 7.715], [10.065, 11.12, 12.013], [5.752, 11.512, 0.586], [0.538, 1.886, 8.765], [1.821, 13.817, 5.166], [10.779, 13.06, 13.242], [7.873, 1.773, 3.078], [2.704, 7.276, 3.358], [11.07, 10.937, 6.162], [11.287, 6.256, 1.827], [5.407, 11.342, 4.5], [6.389, 6.106, 11.591], [11.489, 9.582, 3.033], [0.469, 4.17, 9.259], [13.992, 12.181, 0.464], [4.114, 8.665, 6.796], [0.885, 4.24, 3.798], [14.334, 3.364, 1.832], [2.593, 13.845, 1.47], [4.675, 11.476, 9.527], [6.864, 7.015, 1.538], [3.978, 10.117, 1.205], [9.889, 13.241, 8.929], [8.15, 13.377, 5.752]], "Si": [[3.69, 6.877, 5.386], [6.447, 12.011, 6.427], [9.267, 11.96, 7.148], [10.618, 4.553, 6.083], [1.899, 1.595, 5.524]]}}, "run_times": ["melt and quench on a learned NEP in LAMMPS, and an anneal on PET-MAD-S 1.6, 6 runs (100 atoms): 968 to 1,345 s each on 4 vCPUs (AMD EPYC, Intel Xeon).", "r²SCAN+rVV10 relaxation in VASP, 6 runs (100 atoms): 877 to 1,584 s each on 16 vCPUs (AMD EPYC).", "r²SCAN response to a field in VASP, 4 runs (100 atoms): 1,037 to 2,839 s each on 16 vCPUs (AMD EPYC, Intel Xeon).", "r²SCAN+rVV10 force constants in VASP, 4 runs (100 atoms): 476 to 818 s each on 16 vCPUs (AMD EPYC).", "r²SCAN+rVV10 elastic constants in VASP, 6 runs (100 atoms): 676 to 1,878 s each on 16 vCPUs (AMD EPYC, Intel Xeon).", "HSE06 levels in VASP, 4 runs (100 atoms): 166 to 210 s each on 16 vCPUs (AMD EPYC, Intel Xeon).", "r²SCAN optical spectrum in VASP, 4 runs (100 atoms): 440 to 597 s each on 16 vCPUs (AMD EPYC, Intel Xeon)."]}